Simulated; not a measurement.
{"series": "Interstitial B at the 90° Shockley partial (double period) in diamond-cubic elements", "what_changes": "the host", "about": "These values are gathered from the members' own records, and the series may have further members that aren't given here. A pair of members is compared in the methods that have both. The methods disagree on it if two put it in opposite orders, each by more than any stated margin, and it's otherwise too close to tell if one is within that margin. Signs are counted likewise. A percentage is null where the mean size is within the margin. Agreement between methods doesn't show that they're right.", "quantities": [{"quantity": "the binding energy at the best place found, with the Fermi level at mid-gap unless a note says otherwise, in eV (positive for attraction)", "methods_and_checks": ["Plane-wave PAW DFT, on periodic arrays of dislocations 1 to 4 nm apart. r²SCAN relaxed the structures, and the other methods are single points. This kind of calculation missed its small check against measurements. In Si, r²SCAN binds neutral O 44% and neutral B 90% more strongly than measured, and neutral Au 53% more weakly, though measurements average over sites. A weaker check of sites, mostly against images of nitride alloys, passed with 9 of 10: in eight cases in GaN, AlN and diamond (four from one experiment) r²SCAN puts the solute on the observed side of the core, as its size alone would, and in GaN it picks the dislocation that gathers more Al, but not the one that gathers more Mg. Binding energies in other hosts, and the charge levels, are unchecked."], "members": [{"member": "diamond", "note": "Its charge is −1 at the core and −1 in the perfect crystal.", "r²SCAN": 7.42, "HSE06": 7.41, "dielectric-dependent r²SCAN hybrid": 7.54}, {"member": "Si", "note": "Its charge is 0 at the core and +1 in the perfect crystal. Its record lists doubts.", "r²SCAN": 2.01, "HSE06": 1.94, "dielectric-dependent r²SCAN hybrid": 2.11}, {"member": "Ge", "note": "Its charge is −1 at the core and +1 in the perfect crystal. Its record lists doubts.", "r²SCAN": 2.44, "HSE06": 2.51, "dielectric-dependent r²SCAN hybrid": 2.48}], "agreement": {"margin": 0.03, "all methods": {"on_each_member's_sign": {"agree": 3, "disagree": 0}, "on_each_pair's_order": {"agree": 3, "disagree": 0}}, "HSE06 against r²SCAN": {"on_each_member's_sign": {"agree": 3, "disagree": 0}, "on_each_pair's_order": {"agree": 3, "disagree": 0}, "mean_difference": -0.00333, "mean_absolute_difference_as_percent_of_the_mean_size": 1.3, "mean_absolute_difference_in_changes_between_members_as_percent_of_their_mean_size": 2.6}, "dielectric-dependent r²SCAN hybrid against r²SCAN": {"on_each_member's_sign": {"agree": 3, "disagree": 0}, "on_each_pair's_order": {"agree": 3, "disagree": 0}, "mean_difference": 0.0867, "mean_absolute_difference_as_percent_of_the_mean_size": 2.2, "mean_absolute_difference_in_changes_between_members_as_percent_of_their_mean_size": 1.5}}}]}